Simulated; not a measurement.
{"formula": "Ti3Fe2Zn3", "space_group": "P-62m", "property": "relaxed structure and formation energy", "method": {"name": "r²SCAN", "program": "dft", "known_error": "On magnetic metals in our tests, it missed measured formation enthalpies by 0.08 eV per atom and volumes by 2% on average. Its competing phases and elements may have used any of our builds. Put on one zero, their energies agreed within 0.13 meV per atom in nine of ten, but about one magnetic run in fifty ended in another state."}, "notes": ["A learned potential took the relaxation's first steps, and DFT finished it. No distortion of lower symmetry was looked for, except any that an order of spins or orbitals brings, so the crystal may be unstable against one.", "The hull is built from a list of measured and predicted phases of these elements, in the same method. Most of those were relaxed by a learned potential and then loosely by DFT, which in a few left the potential's cell as it was.", "In our tests the cohesive energies of 22 transition metals missed by 0.4 eV per atom on average, and a compound carries its elements' errors in proportion.", "The states at the Fermi level are averaged over about 0.1 eV.", "The formation energy is relative to ω-Ti (lower in r²SCAN than its usual form), ferromagnetic bcc Fe and hcp Zn.", "Our list of phases has no other structure of this formula, so none was compared.", "r²SCAN puts the magnetic metals Cr, Fe and Co too low in energy beside many of their compounds, so one that has been made can seem unstable, most of all where that element is among its competing phases. In our tests, the formation energies of CoSb, Co₂P, Zr₂Co, HfCo₂, FeGe, FeSi and Cr₃Si lay about 0.1 to 0.2 eV per atom above measured ones, but those of Pt's alloys with Cr or Fe (CrPt₃, FePt, FePt₃ and Fe₃Pt) lay about as far below.", "r²SCAN can give a metal moments that are too large, or that the real one lacks, and can choose the wrong order."], "structure": {"cell": {"a": 6.632, "c": 3.058}, "sites": [["Ti", "3f", 0.4254, 0, 0], ["Fe", "2d", "1/3", "2/3", 0.5], ["Zn", "3g", 0.7735, 0, 0.5]], "relaxed_in": "r²SCAN", "before_relaxation": {"source": "a calculated one from the Alexandria database", "space_group": "P-62m", "cell": {"a": 6.687, "c": 2.965}, "sites": [["Ti", "3f", 0.4271, 0, 0], ["Fe", "2d", "1/3", "2/3", 0.5], ["Zn", "3g", 0.7731, 0, 0.5]]}}, "values": {"formation_energy_eV_per_atom": -0.137, "energy_above_hull_meV_per_atom": 125, "cohesive_energy_eV_per_atom": 3.61, "band_gap_eV": 0.0, "states_at_fermi_level_per_eV_per_atom": 0.72, "unenhanced_sommerfeld_coefficient_mJ_per_K2_per_mol_of_atoms": 1.7, "density_g_per_cm3": 6.44, "volume_Å3_per_atom": 14.56, "magnetic_order": "ferrimagnetic", "kind_of_order_is_decided_in_this_method": true, "net_moment_μB_per_formula_unit": 0.5, "dimensions_of_bonding": 3, "is_polar": false, "nearest_neighbours_Å": {"Ti–Fe": 2.5, "Zn–Zn": 2.6}, "neighbours": {"Ti": "4 Fe at 2.50 Å, 6 Zn (2 at 2.77 and 4 at 2.88 Å) and 2 Ti at 3.06 Å", "Fe": "6 Ti at 2.50 Å and 3 Zn at 2.64 Å", "Zn": "4 Zn (2 at 2.60 and 2 at 3.06 Å), 2 Fe at 2.64 Å and 6 Ti (2 at 2.77 and 4 at 2.88 Å)"}, "shortest_distances_of_other_pairs_Å": {"Fe–Fe": 3.06}, "lowest_mixture_of_other_formulas": [{"formula": "TiZn2", "space_group": "P6_3/mmc", "share_of_atoms": 0.562, "formation_energy_eV_per_atom": -0.29, "structure_is_from": "the Materials Project"}, {"formula": "TiFe", "space_group": "Pm-3m", "share_of_atoms": 0.25, "formation_energy_eV_per_atom": -0.228, "structure_is_from": "the Materials Project"}, {"formula": "TiFe2", "space_group": "Fd-3m", "share_of_atoms": 0.188, "formation_energy_eV_per_atom": -0.218, "structure_is_by_analogy": true}], "energy_above_that_mixture_meV_per_atom": 125}, "notes_on_the_results": {"notes": ["The TiFe₂ in the mixture lies 7 meV per atom below a measured form, which is in space group P6_3/mmc (COD 1539904)."]}, "run_times": {"relaxation_and_ground_state": ["The learned potential PET-OMat, first guess at the structure, which DFT may not use (8 atoms): 7 s on 4 vCPUs (Intel Xeon).", "r²SCAN single point, 2 runs (8 atoms, spin-polarised): 39 s (128 k-points) and 87 s (432 k-points, light settings) on 4 vCPUs (Intel Xeon).", "r²SCAN relaxation, 3 runs (spin-polarised): from 16 s (8 atoms, 468 k-points, 6 steps) to 67 s (16 atoms, 6×6×6 k-mesh, 7 steps) on 16 vCPUs (Intel Xeon), summing to 2.5 min.", "r²SCAN single point, 9 runs (8 atoms): from 10 s (468 k-points, light settings) to 50 s (1,024 k-points, spin-polarised) on 4 vCPUs (Intel Xeon), summing to 4.2 min.", "r²SCAN single point, 10 runs (spin-polarised): from 12 s (16 atoms, 6×6×6 k-mesh, light settings) to 70 s (16 atoms, 576 k-points) on 16 vCPUs (Intel Xeon), summing to 4.2 min.", "r²SCAN single point with band energies (8 atoms, 1,024 k-points, bands at 172 k-points, spin-polarised): 24 s on 16 vCPUs (Intel Xeon).", "Together these used 2.3 vCPU-hours."]}}